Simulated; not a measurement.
{"formula": "ScPt2Al", "space_group": "Fm-3m", "property": "orbital make-up of the electronic states", "method": {"name": "r²SCAN, with Löwdin's projections of the states", "program": "our DFT code", "known_error": "In our tests on 61 crystals, our DFT code and VASP agreed within 0.05 eV on a centre and 1 point on a share nine times in ten, but another choice of orbitals often changes a share by 10 to 60% of itself, and typically moves a centre by 0.1 eV, or by 0.3 for an early metal's d and 0.7 for a metal's p."}, "notes": ["Our DFT code projects the states on free atoms' orbitals, made orthogonal by Löwdin's method, and our own script averages over energy, so counts and shares are approximate.", "A shell's centre is the mean energy of the middle 80% of its filled states, over all its element's atoms, and its marks are the means around their 10% and 90% points. Its count includes its share of the bonds, so a formally empty shell has one too.", "Energies are from the Fermi level, and states are counted down to −12 eV, or −17 for Sc 3d and Al 3p. A shell may have gaps between its marks, so its centre is a mean and needn't be a level. Weight in a distant band can pull a mark far out, and the centre too.", "Densities of states are of both spins, and are converged to about 5%, except beside narrow peaks and in dips. Those at the Fermi level are averaged over about 0.1 eV, so beside a steep edge they take in its tail.", "The rest of the states lies in shells that aren't named, such as most elements' outer s, or in no orbital, as between the atoms. Most metals' empty p shells aren't projected on, so their neighbours' counts and shares take in part of that weight.", "The d shell of Sc is wide enough to take in part of the neighbours' states, so its weight in the filled states and at the Fermi level can be too high.", "These states are calculated without spin–orbit coupling, which would split Pt 5d."], "values": {"filled_shells": {"Sc 3d": {"electrons_per_atom": 1.8, "centre_eV": -3.4, "lower_mark_eV": -6.3, "upper_mark_eV": -0.5}, "Pt 5d": {"electrons_per_atom": 9.0, "centre_eV": -3.91, "lower_mark_eV": -5.6, "upper_mark_eV": -2.1}, "Al 3p": {"electrons_per_atom": 2.4, "centre_eV": -4.13, "lower_mark_eV": -6.8, "upper_mark_eV": -0.7}}, "states_at_the_fermi_level_per_eV_per_atom": 0.42, "mean_states_per_eV_per_atom_in_ranges_from_the_fermi_level": {"−1.5 to 0 eV": 0.39, "−0.3 to 0 eV": 0.43, "0 to 0.3 eV": 0.43, "0 to 1.5 eV": 0.44}, "shares_at_the_fermi_level_percent": {"Pt 5d": 37, "Sc 3d": 25, "Al 3p": 19, "the rest": 19}, "states_at_the_fermi_level_per_eV_per_atom_of_its_element": {"Sc 3d": 0.42, "Pt 5d": 0.31, "Al 3p": 0.32}}, "structure": {"cell": {"a": 6.351}, "sites": [["Sc", "4a", 0, 0, 0], ["Pt", "8c", 0.25, 0.25, 0.25], ["Al", "4b", 0.5, 0.5, 0.5]], "relaxed_in": "r²SCAN", "starting_structure": "a calculated one from the Materials Cloud three-dimensional crystals database, as copied in the data set Massive Atomic Diversity"}, "ground_state": {"method": "r²SCAN", "program": "our DFT code", "energy_above_hull_meV_per_atom": 80, "magnetic_order": "none"}, "notes_on_the_results": {"notes": ["Within 1.5 eV of the Fermi level the density of states, per eV and atom and averaged over about 0.1 eV, is highest (0.81) at −0.75 eV. It stays above half of that from −0.93 to +1.18 eV. Within 1.5 eV of the Fermi level it is lowest (0.10) at −1.10 eV.", "The remaining notes are on the crystal's structure and ground state.", "Another structure of this formula, one from OQMD in space group P6_3/mmc, lies 65 meV per atom below the crystal."]}, "run_times": {"this_property": ["Our DFT code, r²SCAN single point with density of states (4 atoms, 10×10×10 k-mesh, 18×18×18 k-mesh for the density of states): 12 s on 4 vCPUs (AMD EPYC)."]}}